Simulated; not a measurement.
{"formula": "Hf7P4", "space_group": "C2/m", "property": "relaxed structure and formation energy", "method": {"name": "r²SCAN", "program": "dft", "known_error": "On compounds other than oxides and halides in our tests, it missed measured formation enthalpies by 0.06 eV per atom and volumes by 1.6% on average. Its competing phases and elements may have used any of our builds. Put on one zero, their energies agreed within 0.13 meV per atom in nine of ten, but about one magnetic run in fifty ended in another state."}, "notes": ["A learned potential took the relaxation's first steps, and DFT finished it. No distortion of lower symmetry was looked for, except any that an order of spins or orbitals brings, so the crystal may be unstable against one.", "The hull is built from a list of measured and predicted phases of these elements, in the same method. Most of those were relaxed by a learned potential and then loosely by DFT, which in a few left the potential's cell as it was.", "In our tests the cohesive energies of 22 transition metals missed by 0.4 eV per atom on average, and a compound carries its elements' errors in proportion.", "The states at the Fermi level are averaged over about 0.1 eV.", "A label such as Hf1 counts that element's sites, in the structure's order.", "The formation energy is relative to hcp Hf and black P (measured enthalpies usually start from red P or else from white P, which lies higher).", "Our list of phases has no other structure of this formula, so none was compared."], "caution": "Some of these results are doubtful; see the notes after them.", "values": {"formation_energy_eV_per_atom": -1.162, "energy_above_hull_meV_per_atom": 9, "cohesive_energy_eV_per_atom": 6.44, "band_gap_eV": 0.0, "states_at_fermi_level_per_eV_per_atom": 0.43, "unenhanced_sommerfeld_coefficient_mJ_per_K2_per_mol_of_atoms": 1.02, "density_g_per_cm3": 11.63, "volume_Å3_per_atom": 17.83, "magnetic_order": "ferromagnetic", "kind_of_order_is_decided_in_this_method": false, "net_moment_μB_per_formula_unit": 0.46, "formation_energy_with_spin_orbit_eV_per_atom": -1.165, "band_gap_with_spin_orbit_eV": 0.0, "states_at_fermi_level_with_spin_orbit_per_eV_per_atom": 0.45, "dimensions_of_bonding": 3, "is_polar": false, "nearest_neighbours_Å": {"Hf–P": 2.56}, "neighbours": {"Hf1 and Hf2": "4 P at 2.59 to 2.85 Å and 10 Hf at 3.02 to 3.53 Å", "Hf3 and Hf6": "5 P at 2.56 to 2.71 Å and 10 Hf at 3.03 to 3.68 Å", "Hf4": "5 P (2 at 2.70, 2 at 2.72 and 1 at 3.07 Å) and 12 Hf at 3.10 to 3.68 Å", "Hf5": "4 P (2 at 2.60, 1 at 2.65 and 1 at 2.85 Å) and 10 Hf at 3.04 to 3.53 Å", "Hf7": "5 P (2 at 2.67, 2 at 2.68 and 1 at 3.11 Å) and 11 Hf at 3.20 to 3.70 Å", "Hf8": "5 P (2 at 2.69, 2 at 2.71 and 1 at 3.21 Å) and 11 Hf at 3.02 to 3.70 Å", "P1": "7 Hf at 2.56 to 2.69 Å", "P2": "9 Hf at 2.66 to 3.11 Å", "P3": "8 Hf at 2.65 to 2.72 Å", "P4": "9 Hf (7 at 2.60 to 2.73 and 2 at 3.07 to 3.21 Å)"}, "lowest_mixture_of_other_formulas": [{"formula": "Hf2P", "space_group": "Pnnm", "share_of_atoms": 0.545, "formation_energy_eV_per_atom": -1.096, "structure_is_from": "the Materials Project"}, {"formula": "Hf3P2", "space_group": "Pnma", "share_of_atoms": 0.455, "formation_energy_eV_per_atom": -1.26, "structure_is_from": "the Materials Project"}], "energy_above_that_mixture_meV_per_atom": 9}, "structure": {"cell": {"a": 15.743, "b": 3.526, "c": 14.601, "beta": 104.49}, "sites": [["Hf", "2a", 0, 0, 0], ["Hf", "2d", 0, 0.5, 0.5], ["Hf", "4i", 0.0042, 0, 0.6695], ["Hf", "4i", 0.1757, 0, 0.5398], ["Hf", "4i", 0.1977, 0, 0.3122], ["Hf", "4i", 0.2053, 0, 0.7977], ["Hf", "4i", 0.3391, 0, 0.0284], ["Hf", "4i", 0.4307, 0, 0.8296], ["P", "4i", 0.0632, 0, 0.8525], ["P", "4i", 0.1762, 0, 0.1124], ["P", "4i", 0.3704, 0, 0.3393], ["P", "4i", 0.3769, 0, 0.6027]], "relaxed_in": "r²SCAN", "before_relaxation": {"source": "a calculated one from the Materials Project", "space_group": "C2/m", "cell": {"a": 15.635, "b": 3.52, "c": 14.656, "beta": 104.47}, "sites": [["Hf", "2a", 0, 0, 0], ["Hf", "2d", 0, 0.5, 0.5], ["Hf", "4i", 0.0031, 0, 0.6691], ["Hf", "4i", 0.1769, 0, 0.5414], ["Hf", "4i", 0.1965, 0, 0.3112], ["Hf", "4i", 0.2048, 0, 0.797], ["Hf", "4i", 0.3391, 0, 0.0297], ["Hf", "4i", 0.4299, 0, 0.8326], ["P", "4i", 0.0625, 0, 0.8525], ["P", "4i", 0.1778, 0, 0.1107], ["P", "4i", 0.3704, 0, 0.3393], ["P", "4i", 0.3747, 0, 0.5993]]}}, "notes_on_the_results": {"notes": ["The values with spin–orbit coupling rest on a further run, with no atom moved and the spins started along c. All the others leave it out. The coupling's change in the states at the Fermi level is only rough, above all near a band's edge, since its tetrahedra aren't corrected for the bands' curvature.", "A first run with spin–orbit coupling lost most or all of the spin moments, or their order. So the values with the coupling are from a repeat by direct minimisation, which ended with a slightly lower free energy. The two states lie too close for this k-mesh and smearing to rank, so the coupling may yet remove the moments. The first runs, with the coupling and without it, were on the DFT code, and the repeats on 0.2.0.", "Through its 4 to 5 P, each Hf shares a face with 0 to 1 Hf, edges with 8 to 12 Hf, and corners with 12 to 15 Hf (Hf–P–Hf 85 to 145°).", "The relaxed crystal is itself among the listed phases, one from the Materials Project, and the Materials Project or the COD lists a sample in its space group.", "The magnetic order is undecided, since a rougher run with opposed spins, which are slight within the atomic spheres, ended near or below parallel spins and wasn't followed up. DFT often gives a metal weak moments that the real one lacks, so this one's may not be real."]}, "run_times": {"relaxation_and_ground_state": ["The learned potential PET-MAD, first guess at the structure, which DFT may not use (22 atoms): 14 s on 4 vCPUs (AMD EPYC).", "r²SCAN single point, 13 runs: from 13 s (22 atoms, 80 k-points, light settings) to 5.3 min (44 atoms, 48 k-points, spin-polarised, light settings) on 16 vCPUs (AMD EPYC), summing to 15 min.", "r²SCAN relaxation (22 atoms, 96 k-points, spin-polarised, 5 steps): 95 s on 16 vCPUs (AMD EPYC).", "r²SCAN single point with band energies (22 atoms, 300 k-points, bands at 180 k-points, spin-polarised): 3.5 min on 16 vCPUs (AMD EPYC).", "r²SCAN single point with density of states (22 atoms, 54 k-points, 432-point k-mesh for the density of states, spin-polarised): 70 s on 16 vCPUs (AMD EPYC).", "r²SCAN+SOC single point with density of states, 2 runs (22 atoms, 54 k-points, 432-point k-mesh for the density of states): 34 to 60 min each on 16 vCPUs.", "r²SCAN+SOC single point with density of states (22 atoms, 54 k-points, 432-point k-mesh for the density of states): 64 min on 32 vCPUs (Intel Xeon).", "Together these used 65 vCPU-hours."]}}